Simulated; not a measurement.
{"formula": "GeSi", "space_group": "F-43m", "property": "a dopant's or impurity's charge states, levels and formation energy", "of": {"defect": "Ta on Si's site"}, "series": ["Guests on Si's site in GeSi (F-43m)", "Ta on Si's site in different crystals"], "results": {"r²SCAN": {"method": {"name": "r²SCAN supercell at one k-point, searched from several starting structures in PBEsol, with more supplied afterwards, corrected for its size, and set against HSE06's band edges, with the energies of the states that are stable or nearly so from a larger supercell of 128 atoms at four k-points", "program": "VASP 6.6.1 for the supercells and the alignment of the band edges, and our DFT code for the host's permittivities, gap in HSE06 and competing phases, with our own scripts for the search, the relaxations and the size correction", "known_error": "As it's run here, against 33 measured levels of 4d and 5d metals on a site (21 in Si or Ge), this method was 0.18 eV off on average, or 14% of the gap (35% at worst), and mostly too high, where guessing mid-gap is 26% off. Any that it didn't find in the gap (5) count as at its edge. That passed our mark. The tests of the method as it's run here weren't blind: the calculation, and our rules for which values count, were refined after results on those cases had been seen, though nothing was fitted to them. Formation energies were checked only for 8 interstitial 3d metals in Si, and were 0.43 eV (16%) from measured ones on average, and mostly too low.", "formation_energies": "They are VASP's, all lowered by 0.01 eV, which is our DFT code's difference from it on single points at a charge of 0, each with its own elements. That is because VASP's PAW files here are lighter."}, "values": {"host_band_gap_in_HSE06_eV": 1.09, "stable_charges": [1, 0, -1], "transition_levels": [{"charges": "+1/0", "above_valence_band_eV": 0.2, "below_conduction_band_eV": 0.9}, {"charges": "0/-1", "above_valence_band_eV": 0.67, "below_conduction_band_eV": 0.43}], "formation_energy_with_fermi_level_at_valence_band_top_eV": {"+1": 4.42, "0": 4.62, "-1": 5.28, "-2": 6.99}, "formation_energy_with_fermi_level_in_mid_gap_eV": 4.62, "growth_for_these_energies": {"favours_the_defect": "most", "chemical_potentials_from_elements_at_0_K_eV": {"Ta": -1.38, "Si": 0.0}, "in_equilibrium_with": ["the phases into which the crystal would decompose, in its place", "elemental Si", "solid TaSi₂ from the Materials Project"]}, "unpaired_electrons": {"+1": 0, "0": 1, "-1": 2}, "capture_of_a_carrier": {"charge_before": -1, "captures": "hole", "zero_phonon_line_eV": 0.67, "relaxation_energy_eV": 0.08, "mean_phonon_energy_meV": null, "huang_rhys_factor": null, "classical_barrier_to_nonradiative_capture_eV": null, "emission_peak_if_radiative_eV": 0.59, "emission_width_at_300_K_eV": 0.15}}, "bader_charges": {"method": "Bader's partition of r²SCAN's density in our DFT code, on VASP's structures and spins, in units of e. They are usually much smaller than formal charges.", "by_the_cell's_charge": {"+1": {"guest": 1.16, "atom_that_it_replaces": 0.34, "nearest_neighbours": [{"element": "Ge", "count": 4, "mean_charge": -0.58, "in_the_perfect_crystal": -0.34}]}, "0": {"guest": 1.09, "atom_that_it_replaces": 0.34, "nearest_neighbours": [{"element": "Ge", "count": 4, "mean_charge": -0.57, "in_the_perfect_crystal": -0.34}]}, "−1": {"guest": 0.99, "atom_that_it_replaces": 0.34, "nearest_neighbours": [{"element": "Ge", "count": 4, "mean_charge": -0.54, "in_the_perfect_crystal": -0.34}]}}}, "second_code": {"method": "Our DFT code repeated the stable states in r²SCAN as single points on VASP's structures and spins, with its own PAW files and its own energies of the elements. It then searched each for a lower electronic state, with the spin free and the atoms held. The structures, the band edges, any change in a larger supercell and any hydrogen-like estimate are taken from the first calculation, so those aren't checked.", "levels_above_valence_band": {"(+1/0)": {"VASP_eV": 0.2, "dft_eV": 0.19, "difference_as_percent_of_the_gap": -0.8}, "(0/−1)": {"VASP_eV": 0.67, "dft_eV": 0.66, "difference_as_percent_of_the_gap": -0.7}}, "formation_energy_from_the_elements_in_mid_gap": {"VASP_eV": 3.25, "dft_eV": 3.23, "difference_as_percent": -0.3}, "search_by_charge": {"+1": "It found no state more than 0.05 eV lower.", "0": "It found no state more than 0.05 eV lower.", "−1": "It found no state more than 0.05 eV lower."}}, "g0w0": {"method": "Our DFT code ran G₀W₀ from r²SCAN, without spin–orbit coupling, on the host's own cell, with a k-mesh of 4×4×4, and on the defect's closed shells, with the supercell's 54 sites and one k-point. A closed shell's quasiparticle gives the level with the atoms held, and our own code corrects that for the cell's size, taking its charge as a point. VASP's energy of the relaxation that follows is added where an electron leaves, and subtracted where one arrives. A level that takes several electrons at once is the mean of its steps. These levels weren't converged in the cell's size or checked against measurements, and a d or f level can depend strongly on the functional from which G₀W₀ starts.", "host's_gap_eV": 1.18, "levels": {"(+1/0)": {"r²SCAN's_level_as_percent_of_HSE06's_gap": 18, "G₀W₀'s_level_above_its_valence_band_eV": 0.3, "as_percent_of_its_gap": 25, "steps": [{"from_charge": 1, "to_charge": 0, "G₀W₀'s_level_with_the_atoms_held_eV": 0.35, "r²SCAN's_relaxation_energy_eV": 0.04, "change_in_a_larger_supercell_eV": -0.01}]}}}}, "HSE06": {"method": {"name": "HSE06 supercell at one k-point, with the atoms relaxed from where r²SCAN left them after a search in PBEsol, and from the structures that were supplied afterwards, and corrected for its size, with r²SCAN's changes of energy in a larger supercell of 128 atoms at four k-points", "program": "Our DFT code, after the semilocal runs in VASP 6.6.1, with our own scripts for the search, the relaxations and the size correction", "known_error": "As it's run here, against 33 measured levels of 4d and 5d metals on a site (21 in Si or Ge), this method was 0.12 eV off on average, or 10% of the gap (32% at worst), and mostly too high, where guessing mid-gap is 26% off. Any that it didn't find in the gap (6) count as at its edge. That passed our mark. The tests of the method as it's run here weren't blind: the calculation, and our rules for which values count, were refined after results on those cases had been seen, though nothing was fitted to them."}, "values": {"host_band_gap_eV": 1.09, "stable_charges": [1, 0, -1], "transition_levels": [{"charges": "+1/0", "above_valence_band_eV": 0.08, "below_conduction_band_eV": 1.01}, {"charges": "0/-1", "above_valence_band_eV": 0.67, "below_conduction_band_eV": 0.42}], "capture_of_a_carrier": {"charge_before": -1, "captures": "hole", "zero_phonon_line_eV": 0.67, "relaxation_energy_eV": 0.08, "mean_phonon_energy_meV": 31, "huang_rhys_factor": 2.7, "classical_barrier_to_nonradiative_capture_eV": 1.05, "emission_peak_if_radiative_eV": 0.59, "emission_width_at_300_K_eV": 0.16}}}, "DD-RSH-CAM": {"method": {"name": "DD-RSH-CAM supercell at one k-point, with the atoms relaxed from where r²SCAN left them after a search in PBEsol, and from the structures that were supplied afterwards, and corrected for its size, with r²SCAN's changes of energy in a larger supercell of 128 atoms at four k-points", "program": "Our DFT code, after the semilocal runs in VASP 6.6.1, with our own scripts for the search, the relaxations and the size correction", "known_error": "As it's run here, against 31 measured levels of 4d and 5d metals on a site (21 in Si or Ge), this method was 0.17 eV off on average, or 13% of the gap (32% at worst), and mostly too high, where guessing mid-gap is 25% off. Any that it didn't find in the gap (6) count as at its edge. That passed our mark. It gave no value for 2 more. The tests of the method as it's run here weren't blind: the calculation, and our rules for which values count, were refined after results on those cases had been seen, though nothing was fitted to them."}, "values": {"host_band_gap_eV": 1.01, "stable_charges": [1, 0, -1], "transition_levels": [{"charges": "+1/0", "above_valence_band_eV": 0.35, "below_conduction_band_eV": 0.66}, {"charges": "0/-1", "above_valence_band_eV": 0.61, "below_conduction_band_eV": 0.4}]}}}, "formation_energy_from_the_elements_in_mid_gap": {"about": "The guest comes from its element at 0 K, and any atom that it replaces returns to its own, so no compound limits their chemical potentials. The Fermi level is in the middle of HSE06's gap, and each method has its own lowest charge there. The elements have r²SCAN's structures and magnetic orders in each method, but for weak moments and moves worth under 0.05 eV, and any change that r²SCAN found in a larger supercell is added in each, unless the notes on HSE06 say otherwise. Unless it's noted otherwise, the r²SCAN and rev-vdW-DF2 values are VASP's, shifted by our DFT code's difference from it on single points in r²SCAN. The HSE06 value comes from the same code and supercells as its levels, with no dispersion forces. The rev-vdW-DF2 value comes from single points in VASP on r²SCAN's structures and spins, at each charge within 0.5 eV of the lowest in r²SCAN. HSE06's and rev-vdW-DF2's formation energies haven't been checked against measurements. HSE06's value rests on elemental Ta, and a hybrid is poorly suited to a metal with partly filled d bands.", "r²SCAN": {"program": "VASP, shifted towards our DFT code", "charge": 0, "energy_eV": 3.23}, "HSE06": {"program": "our DFT code", "charge": 0, "energy_eV": 3.41, "by_charge_with_fermi_level_at_valence_band_top_eV": {"+1": 3.33, "0": 3.41, "−1": 4.08}}, "rev-vdW-DF2": {"program": "VASP, shifted towards our DFT code", "charge": 0, "energy_eV": 3.49}, "agreement": {"on_the_sign": "they agree", "spread_eV": 0.26, "spread_as_percent_of_the_mean_size": 8}}, "explaining_quantities": {"about": "These are for the first supercell, and the charges that came out stable, except those whose energy is only an estimate. Each functional relaxes from the last one's structure, and stops once it's predicted to gain under 8 meV more (16 in r²SCAN, after its first step), so distances may be a few hundredths of an Å off its own minimum, or still the last one's. One k-point can split bonds that should be equal, by as much as 6% for a soft centre in a narrow gap, and so a splitting of that size doesn't show a real distortion. A guest's move off its site may be false too. Orbitals are Kohn–Sham ones at the supercell's one k-point, which misses the band edges, and count from that functional's own valence-band top with no correction for the cell's charge, so they aren't transition levels. The nearest atoms needn't all be bonded.", "host_band_edges_on_r²SCAN's_structure_with_the_mean_potentials_aligned": {"r²SCAN": {"valence_band_top_eV": 0.0, "conduction_band_bottom_eV": 0.78}, "HSE06": {"valence_band_top_eV": -0.21, "conduction_band_bottom_eV": 0.89}}, "host_static_permittivity_in_r²SCAN_principal_values": [13.0, 13.0, 13.0], "r²SCAN": {"moments_and_shares": "within VASP's atomic spheres", "nearest_atoms_of_the_replaced_atom_Å": {"Ge": [2.4, 2.4, 2.41, 2.4]}, "by_charge": {"+1": {"nearest_atoms_Å": {"Ge": [2.51, 2.51, 2.53, 2.54]}, "largest_move_of_a_host_atom_Å": 0.2, "the_cell's_moment_μB": 0, "highest_filled_orbital": {"eV": -0.36, "percent_on_the_guest": 7}, "lowest_empty_orbital": {"eV": 0.26, "percent_on_the_guest": 73}}, "0": {"nearest_atoms_Å": {"Ge": [2.51, 2.51, 2.53, 2.54]}, "guest_off_its_site_Å": 0.15, "largest_move_of_a_host_atom_Å": 0.2, "the_cell's_moment_μB": 1, "moment_on_the_guest_μB": 0.62, "highest_filled_orbital": {"eV": 0.04, "percent_on_the_guest": 73}, "lowest_empty_orbital": {"eV": 0.58, "percent_on_the_guest": 71}}, "-1": {"nearest_atoms_Å": {"Ge": [2.49, 2.49, 2.51, 2.52]}, "guest_off_its_site_Å": 0.05, "largest_move_of_a_host_atom_Å": 0.13, "the_cell's_moment_μB": 2, "moment_on_the_guest_μB": 1.08, "highest_filled_orbital": {"eV": 0.36, "percent_on_the_guest": 70}, "lowest_empty_orbital": {"eV": 1.22, "percent_on_the_guest": 18}}}}, "HSE06": {"moments_and_shares": "Hirshfeld's and Voronoi's, in our DFT code", "nearest_atoms_of_the_replaced_atom_Å": {"Ge": [2.4, 2.4, 2.41, 2.4]}, "by_charge": {"+1": {"nearest_atoms_Å": {"Si": [2.55, 2.58, 2.58], "Ge": [2.6, 2.61, 2.61, 2.96, 2.98, 2.99]}, "guest_off_its_site_Å": 2.17, "largest_move_of_a_host_atom_Å": 0.67, "the_cell's_moment_μB": 0, "highest_filled_orbital": {"eV": -0.26, "percent_on_the_guest": 8}, "lowest_empty_orbital": {"eV": 0.65, "percent_on_the_guest": 24}}, "0": {"nearest_atoms_Å": {"Ge": [2.5, 2.51, 2.54, 2.54]}, "guest_off_its_site_Å": 0.17, "largest_move_of_a_host_atom_Å": 0.2, "the_cell's_moment_μB": 1, "moment_on_the_guest_μB": 0.76, "highest_filled_orbital": {"eV": -0.15, "percent_on_the_guest": 55}, "lowest_empty_orbital": {"eV": 1.07, "percent_on_the_guest": 50}}, "-1": {"no_atom_moved_in_this_functional": true, "nearest_atoms_Å": {"Ge": [2.49, 2.49, 2.51, 2.52]}, "guest_off_its_site_Å": 0.05, "largest_move_of_a_host_atom_Å": 0.13, "the_cell's_moment_μB": 2, "moment_on_the_guest_μB": 1.36, "highest_filled_orbital": {"eV": 0.28, "percent_on_the_guest": 53}, "lowest_empty_orbital": {"eV": 1.56, "percent_on_the_guest": 11}}}}, "DD-RSH-CAM": {"moments_and_shares": "Hirshfeld's and Voronoi's, in our DFT code", "nearest_atoms_of_the_replaced_atom_Å": {"Ge": [2.4, 2.4, 2.41, 2.4]}, "by_charge": {"+1": {"nearest_atoms_Å": {"Si": [2.54, 2.57, 2.57], "Ge": [2.61, 2.62, 2.62, 2.94, 2.97, 2.97]}, "guest_off_its_site_Å": 2.19, "largest_move_of_a_host_atom_Å": 0.68, "the_cell's_moment_μB": 0, "highest_filled_orbital": {"eV": -0.24, "percent_on_the_guest": 8}, "lowest_empty_orbital": {"eV": 0.59, "percent_on_the_guest": 23}}, "0": {"nearest_atoms_Å": {"Ge": [2.5, 2.51, 2.54, 2.55]}, "guest_off_its_site_Å": 0.19, "largest_move_of_a_host_atom_Å": 0.21, "the_cell's_moment_μB": 1, "moment_on_the_guest_μB": 0.76, "highest_filled_orbital": {"eV": -0.15, "percent_on_the_guest": 55}, "lowest_empty_orbital": {"eV": 0.99, "percent_on_the_guest": 49}}, "-1": {"no_atom_moved_in_this_functional": true, "nearest_atoms_Å": {"Ge": [2.49, 2.49, 2.51, 2.52]}, "guest_off_its_site_Å": 0.05, "largest_move_of_a_host_atom_Å": 0.13, "the_cell's_moment_μB": 2, "moment_on_the_guest_μB": 1.35, "highest_filled_orbital": {"eV": 0.22, "percent_on_the_guest": 52}, "lowest_empty_orbital": {"eV": 1.47, "percent_on_the_guest": 4}}}}}, "structure": {"host": {"relaxed_in": "r²SCAN", "relaxed_by": "our DFT code", "cell": {"a": 5.547}, "sites": [["Ge", "4a", 0, 0, 0], ["Si", "4c", 0.25, 0.25, 0.25]], "starting_structure": "a calculated one from the Materials Project"}, "defect_in_r²SCAN": {"supercell_vectors_Å": [[-8.32, 0.0, 8.32], [0.0, 8.32, 8.32], [-8.32, 8.32, 0.0]], "the_16_nearest_atoms_from_the_guest_by_charge_Å": {"+1": [["Ge", -1.48, 1.33, 1.54], ["Ge", 1.55, 1.33, -1.47], ["Ge", -1.38, -1.61, -1.37], ["Ge", 1.41, -1.58, 1.4], ["Si", -2.78, 2.65, 0.01], ["Si", 0.02, 2.65, -2.78], ["Si", 0.05, 2.65, 2.84], ["Si", 2.84, 2.65, 0.05], ["Si", -2.76, -0.17, -2.76], ["Si", -2.77, -0.2, 2.83], ["Si", 2.83, -0.2, -2.77], ["Si", 2.81, -0.17, 2.81], ["Si", 0.05, -2.94, -2.75], ["Si", -2.76, -2.94, 0.06], ["Si", 0.01, -2.93, 2.8], ["Si", 2.81, -2.93, 0.0]], "0": [["Ge", 1.54, 1.33, -1.47], ["Ge", -1.48, 1.35, 1.51], ["Ge", -1.37, -1.63, -1.37], ["Ge", 1.4, -1.59, 1.4], ["Si", 0.03, 2.67, -2.77], ["Si", -2.79, 2.69, 0.02], ["Si", -2.74, -0.16, -2.74], ["Si", 0.03, 2.67, 2.82], ["Si", 2.84, 2.67, 0.03], ["Si", -2.76, -0.16, 2.81], ["Si", 2.8, -0.16, 2.79], ["Si", 2.82, -0.16, -2.77], ["Si", 0.04, -2.93, -2.76], ["Si", -2.75, -2.94, 0.04], ["Si", 2.8, -2.92, 0.01], ["Si", 0.02, -2.93, 2.8]], "-1": [["Ge", -1.45, 1.41, 1.45], ["Ge", 1.46, 1.41, -1.45], ["Ge", -1.43, -1.5, -1.43], ["Ge", 1.43, -1.5, 1.43], ["Si", 0.01, 2.74, -2.79], ["Si", 0.0, 2.74, 2.79], ["Si", -2.79, 2.74, 0.01], ["Si", 2.8, 2.74, 0.0], ["Si", -2.78, -0.05, 2.78], ["Si", 2.78, -0.05, -2.78], ["Si", -2.78, -0.09, -2.78], ["Si", 2.79, -0.09, 2.79], ["Si", -2.78, -2.83, 0.0], ["Si", -0.01, -2.83, -2.78], ["Si", 2.78, -2.83, 0.01], ["Si", 0.02, -2.84, 2.78]]}}}, "notes": {"on all the methods": ["Charges from +1 to −3 were calculated, in a supercell of 54 atoms whose images lie 11.8 Å apart. There, at one mean-value k-point, away from Γ, VASP relaxed 76 defect structures with PBEsol, and then, with r²SCAN, the best at each charge that the defect held. A relaxation stops, often at its first step in the second functional, once it is predicted to gain under 4 meV more in the first or 8 meV in the second (16 after its first step), and that gain is counted. One that runs out of steps may have up to 50 meV left. The size correction (after Kumagai and Oba) uses a static permittivity of 13.0. Of the structures in PBEsol, 48 began from random distortions, at charges of +1, 0, −1 and −2. Where PBEsol left other forms near the best there, the lowest few were relaxed in r²SCAN too. Of the forms from PBEsol, the best with the guest on its site was also relaxed in r²SCAN, however high it lay, at 0, −1, −2 and −3. That stage lowered the first supercell's own state by 0.20 eV at 0 and 0.15 eV at −1. Since the first supercell's size can decide between close structures, one more of them, at a charge of +1, was relaxed in r²SCAN in a larger one too. No clearly lower state came of that. After all that, one more structure was supplied, since other runs of ours suggested a lower state or a further stable charge. At +1 there was one with the guest on its site, and its four neighbours moved outwards. That one was relaxed in r²SCAN in the first supercell and, if it was sound there, in the larger one, which decides. That lowered r²SCAN's own state by 0.17 eV at +1. No such find was supplied at other charges, whose changes in the larger supercell stay as they were.", "Only the nearest neighbours are listed, so longer bonds may be left out.", "Every value leaves out spin–orbit coupling, which in r²SCAN narrows the host's gap by 0.06 eV (7%). It is strong in the 5d shell of Ta, so any level or spin that involves that shell is less sure.", "The host was relaxed with its symmetry kept. On a coarser k-mesh that both codes took, VASP's gap with the supercell's PAW files differs from our DFT code's in HSE06 by +0.009 eV (+0.9%), and in DD-RSH-CAM by +0.058 eV (+5.8%). The conduction-band bottom is set by our DFT code's gap, so depths below it from VASP's cells would change by as much against VASP's own.", "DD-RSH-CAM's share of exact exchange comes from the electronic permittivity in r²SCAN, and wasn't made self-consistent. Fitted to the screening in the random-phase approximation on r²SCAN's bands, its inverse range is 1.22 Å⁻¹.", "The search can still miss a lower structure. In 91 settled defects of a random sample, twelve further random starting structures at each charge that they held lowered the least energy at some Fermi level by over 0.1 eV in 11, in r²SCAN's first supercell. The median of those falls was 0.4 eV (17% of the gap), and the largest 1.9 eV. Counting unstable charges too, 27 of 424 states fell by over 0.1 eV. This record's values include no such further random structures.", "At a charge of 0 and −1, the search's last stage replaced its earlier state, for a gain of under 0.5 eV. That earlier state could still be the lower in a larger supercell or a hybrid.", "To scale any error here, 0.1 eV is 9.1% of this crystal's gap in HSE06. The tests and other runs of ours that the methods' notes cite mostly used earlier builds of the programs."], "on r²SCAN": ["Aligned by the mean electrostatic potential, HSE06's valence-band top lies 0.21 eV below r²SCAN's, and its conduction-band bottom 0.11 eV above r²SCAN's, whose gap is 0.78 eV with the supercell's settings. Unless it is said below, a deep level stays put while those edges move, so its depth changes by that edge's shift.", "With r²SCAN, VASP also relaxed the states that are stable or nearly so in a larger supercell, of 128 atoms whose images lie 15.7 Å apart, and corrected them likewise. That changed their energies by +0.09 eV at +1, +0.08 eV at 0, −0.03 eV at −1 and +0.14 eV at −2. In that cell they and the perfect crystal were last relaxed with four k-points in place of one, which by itself changed their energies by up to 0.05 eV, except that a state with a trapped or a widely spread carrier kept one, and takes that change from a state without it. The results include those changes, while the structures and the relaxation that follows a capture are the first cell's. Any other charge takes the change of the nearest one that was repeated. Counting from the valence-band top, the first cell alone gave (+1/0) at 0.21 eV; (0/−1) at 0.77 eV. A still larger cell might move (0/−1) by up to as much again, either way.", "At a charge of +1, it has 4 Ge at 2.51 to 2.54 Å, where Si had 4 Ge at 2.40 Å. At a charge of 0, with one unpaired electron and 82% of the atoms' spin on one Ta, it has 4 Ge at 2.51 to 2.54 Å, where Si had 4 Ge at 2.40 Å. At a charge of −1, with two unpaired electrons and 82% of the atoms' spin on one Ta, it has 4 Ge at 2.49 to 2.52 Å, where Si had 4 Ge at 2.40 Å.", "These energies put the crystal 14 meV per atom above its competing phases of other formulas, which is within the functional's error, so it is taken as level with them, which narrows the chemical potentials' range or fixes them.", "At a charge of −1 the defect can capture a hole from the valence-band top, which frees 0.67 eV. The atoms then move, by 1.9 amu^½ Å in mass-weighted distance, and give 0.08 eV to phonons, so the emission peaks at 0.59 eV. They relax too little within the cell for the phonons' energy to be told from noise, but by a classical estimate the band is 0.15 eV wide at half its height at 300 K. As it came, that energy is 30 meV, for a Huang–Rhys factor of 2.5, which is only for information. The two states' parabolas cross 1.2 eV up, which is the classical barrier to capture without light. Any error in HSE06's gap passes into these energies. This isn't the light of a transition within Ta's own d or f shells, which wasn't calculated. With so little relaxation the barrier can't be told from noise either. In our tests of an earlier version of this method in GaN, emission peaks were 0.15 to 0.9 eV too low, or 4 to 26% of its gap.", "Where Ta has a partly filled d or f shell, its levels are less sure, since r²SCAN misplaces such a shell.", "With the Fermi level at the valence-band top, the formation energy is 8.69 eV at a charge of −3. By these runs that charge is never stable, and in a larger cell the defect may not keep it.", "At a charge of −2, where it isn't stable, the last carriers may be the band's own, which only so small a cell holds near the defect. The level (+1/0) lies inside r²SCAN's own valence band, and would leave the gap if it moved with that edge to HSE06's.", "The chemical potentials rest on energies at 0 K in r²SCAN, by our DFT code, of the elements, the host and any competing phases, each relaxed within its symmetry and searched for lower magnetic states in small cells. Those phases were picked from lists of known and predicted crystals by earlier calculations and learned potentials' estimates, so one may have been missed. Unmeasured cells that seem to be only the host with a little of the guest weren't counted."], "on HSE06": ["Our DFT code then relaxed the perfect cell and seven of the defect's structures in HSE06, on the same lattice. The perfect cell's atoms hardly moved. The valence-band top is the perfect cell's highest level, moved by HSE06's step from its k-point to the true top, and the gap of 1.1 eV is HSE06's by our DFT code.", "At each structure's end our DFT code searched for a lower electronic state, with the net spin free. The atoms were held in that search, so it can miss a state that is lower only once they have moved. For the states that count it found none more than 0.03 eV lower.", "Last, this hybrid relaxed the defect straight from each supplied structure. At +1 that gave no clearly lower state that is counted.", "With r²SCAN, VASP also relaxed the states that are stable or nearly so in a larger supercell, of 128 atoms whose images lie 15.7 Å apart, and corrected them likewise. That changed their energies by +0.09 eV at +1, +0.08 eV at 0, −0.03 eV at −1 and +0.14 eV at −2. In that cell they and the perfect crystal were last relaxed with four k-points in place of one, which by itself changed their energies by up to 0.05 eV, except that a state with a trapped or a widely spread carrier kept one, and takes that change from a state without it. HSE06 wasn't run in that cell, and its energies at those charges are given the same changes. A still larger cell might move a level by up to as much again, either way. Any other charge takes the change of the nearest one that was repeated. But the hybrid's state takes +0.12 eV at +1 instead, which is r²SCAN's change for another of its structures or spins.", "As the Fermi level rises through the gap, the defect's charge goes from +1 to 0, then −1. (+1/0) lies 0.08 eV above the valence-band top and 1.01 eV below the conduction-band bottom. (0/−1) lies 0.67 eV above the valence-band top and 0.42 eV below the conduction-band bottom.", "Counting from the valence-band top, the study from r²SCAN's energies, in the same gap, has (+1/0) at 0.20 eV; (0/−1) at 0.67 eV.", "At a charge of +1, it has 3 Si at 2.55 to 2.58 Å and 6 Ge at 2.60 to 2.99 Å, where Si had 4 Ge at 2.40 Å (of which 1 Ge is now 4.34 Å away), and lies 2.2 Å off the site. At a charge of 0, with one unpaired electron and 75% of the atoms' spin on one Ta, it has 4 Ge at 2.50 to 2.54 Å, where Si had 4 Ge at 2.40 Å. At a charge of −1, with two unpaired electrons and 68% of the atoms' spin on one Ta, it has 4 Ge at 2.49 to 2.52 Å, where Si had 4 Ge at 2.40 Å.", "The defect's own relaxation in HSE06 gained 0.01 eV at +1, 0.00 eV at 0, 0.00 eV at −1, 0.01 eV at −2 and 0.01 eV at −3.", "At a charge of −1 the defect can capture a hole from the valence-band top, which frees 0.67 eV. The atoms then move, by 2.1 amu^½ Å in mass-weighted distance, and give 0.08 eV to phonons, so the emission peaks at 0.59 eV. By the forces that set off that motion, the phonons' mean energy is 31 meV, and so the Huang–Rhys factor is 2.7. That makes the band 0.12 eV wide at half its height in the cold, and 0.16 eV at 300 K. The two states' parabolas cross 1.1 eV up, which is the classical barrier to capture without light. Any error in HSE06's gap passes into these energies. Stiff modes rule the phonons' mean energy, so the Huang–Rhys factor is a lower bound. This isn't the light of a transition within Ta's own d or f shells, which wasn't calculated. This hybrid's light, as it's calculated here, wasn't checked against measurement.", "Where Ta has a partly filled d or f shell, its levels are less sure, since its starting structures and spins come mostly from semilocal functionals, and a hybrid too can misplace such a shell.", "The level (+1/0) lies so near the valence-band top that the charge +1 may not be stable.", "At a charge of +1 it has moved so far that it is really an interstitial beside a vacancy."], "on DD-RSH-CAM": ["Our DFT code then relaxed the perfect cell and seven of the defect's structures in DD-RSH-CAM, on the same lattice. The perfect cell's atoms hardly moved. The valence-band top is the perfect cell's highest level, moved by DD-RSH-CAM's step from its k-point to the true top, and the gap of 1.0 eV is DD-RSH-CAM's by our DFT code. DD-RSH-CAM's share of exact exchange falls from 100% at short range to 8% at long range, which is the inverse of the crystal's electronic permittivity, and is half way between at 0.4 Å.", "At each structure's end our DFT code searched for a lower electronic state, with the net spin free. The atoms were held in that search, so it can miss a state that is lower only once they have moved. For the states that count it found none more than 0.03 eV lower.", "Last, this hybrid relaxed the defect straight from each supplied structure. At +1 that gave no clearly lower state that is counted.", "With r²SCAN, VASP also relaxed the states that are stable or nearly so in a larger supercell, of 128 atoms whose images lie 15.7 Å apart, and corrected them likewise. That changed their energies by +0.09 eV at +1, +0.08 eV at 0, −0.03 eV at −1 and +0.14 eV at −2. In that cell they and the perfect crystal were last relaxed with four k-points in place of one, which by itself changed their energies by up to 0.05 eV, except that a state with a trapped or a widely spread carrier kept one, and takes that change from a state without it. DD-RSH-CAM wasn't run in that cell, and its energies at those charges are given the same changes. A still larger cell might move a level by up to as much again, either way. Any other charge takes the change of the nearest one that was repeated. But the hybrid's state takes +0.12 eV at +1 instead, which is r²SCAN's change for another of its structures or spins.", "As the Fermi level rises through the gap, the defect's charge goes from +1 to 0, then −1. (+1/0) lies 0.35 eV above the valence-band top and 0.66 eV below the conduction-band bottom. (0/−1) lies 0.61 eV above the valence-band top and 0.40 eV below the conduction-band bottom.", "Counting from the valence-band top, the study from r²SCAN's energies, in HSE06's gap of 1.1 eV, has (+1/0) at 0.20 eV; (0/−1) at 0.67 eV. That puts (+1/0) 0.90 eV and (0/−1) 0.43 eV below HSE06's conduction-band bottom.", "At a charge of +1, it has 3 Si at 2.54 to 2.57 Å and 6 Ge at 2.61 to 2.97 Å, where Si had 4 Ge at 2.40 Å (of which 1 Ge is now 4.34 Å away), and lies 2.2 Å off the site. At a charge of 0, with one unpaired electron and 75% of the atoms' spin on one Ta, it has 4 Ge at 2.50 to 2.55 Å, where Si had 4 Ge at 2.40 Å. At a charge of −1, with two unpaired electrons and 68% of the atoms' spin on one Ta, it has 4 Ge at 2.49 to 2.52 Å, where Si had 4 Ge at 2.40 Å.", "The defect's own relaxation in DD-RSH-CAM gained 0.03 eV at +1, 0.01 eV at 0, 0.00 eV at −1, 0.02 eV at −2 and 0.02 eV at −3.", "At a charge of −1 the defect can capture a hole from the valence-band top, which frees 0.61 eV. The atoms then move, by 2.5 amu^½ Å in mass-weighted distance, and give 0.10 eV to phonons, so the emission peaks at 0.51 eV. By the forces that set off that motion, the phonons' mean energy is 30 meV, and so the Huang–Rhys factor is 3.4. That makes the band 0.13 eV wide at half its height in the cold, and 0.18 eV at 300 K. The two states' parabolas cross 0.65 eV up, which is the classical barrier to capture without light. Any error in DD-RSH-CAM's gap passes into these energies. Stiff modes rule the phonons' mean energy, so the Huang–Rhys factor is a lower bound. This isn't the light of a transition within Ta's own d or f shells, which wasn't calculated. This hybrid's light, as it's calculated here, wasn't checked against measurement.", "Where Ta has a partly filled d or f shell, its levels are less sure, since its starting structures and spins come mostly from semilocal functionals, and a hybrid too can misplace such a shell.", "At a charge of +1 it has moved so far that it is really an interstitial beside a vacancy."]}, "run_times": ["HSE06 single point, with a search for lower states, in our DFT code, 2 runs (54 atoms): 113 to 348 s each on 8 vCPUs (AMD EPYC).", "HSE06 relaxation, with a search for lower states, in our DFT code, 4 runs (54 atoms): 66 to 884 s each on 8 vCPUs (AMD EPYC, Intel Xeon).", "HSE06 band edges of the host in our DFT code (2 atoms): 5 s on 16 vCPUs (AMD EPYC).", "HSE06 relaxation, with a search for lower states, in our DFT code, 4 runs (54 atoms): 17 to 30 s each on one H200.", "DD-RSH-CAM single point, with a search for lower states, in our DFT code, 2 runs (54 atoms): 104 to 1,350 s each on 8 vCPUs (AMD EPYC, Intel Xeon).", "DD-RSH-CAM relaxation, with a search for lower states, in our DFT code, 4 runs (54 atoms): 64 to 522 s each on 8 vCPUs (AMD EPYC).", "DD-RSH-CAM band edges of the host in our DFT code (2 atoms): 7 s on 16 vCPUs (AMD EPYC).", "DD-RSH-CAM relaxation, with a search for lower states, in our DFT code, 4 runs (54 atoms): 27 to 47 s each on one H200.", "HSE06 single point of a reference in our DFT code, 2 runs (1 to 2 atoms): 7 to 13 s each on 8 vCPUs (AMD EPYC).", "r²SCAN single point, with a search for lower states, in our DFT code, 4 runs (54 atoms): 35 to 67 s each on 8 vCPUs (AMD EPYC).", "r²SCAN single point of a reference in our DFT code, 2 runs (1 to 2 atoms): 2 to 5 s each on 8 vCPUs (AMD EPYC, Intel Xeon).", "G₀W₀ of the host in our DFT code (2 atoms): 7 s on 16 vCPUs (AMD EPYC).", "G₀W₀ of a doped supercell in our DFT code (54 atoms): 48 s on 16 vCPUs (Intel Xeon)."]}